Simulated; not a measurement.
{"formula": "BS2", "space_group": "P2_1/c", "property": "point defect", "of": {"defect": "Cl on S's site", "site": ["S", "4e", 0.245, 0.0329, 0.2728]}, "method": {"name": "r²SCAN+rVV10 supercell at one k-point, searched from several starting structures in PBEsol, corrected for its size, and set against HSE06's band edges", "program": "VASP 6.6.1, with our DFT code for the band edges and the permittivity, and pydefect 0.10.1 for the correction"}, "notes": ["Charges from +1 to −1 were calculated, in a supercell of 72 atoms whose images lie 10.5 Å apart. There, at one mean-value k-point, away from Γ, VASP relaxed 14 defect structures with PBEsol, and then, with r²SCAN+rVV10, the best at each charge that the defect held. A relaxation stops, often at its first step in the second functional, once it is predicted to gain under 4 meV more in the first or 8 meV in the second, and that gain is counted. One that runs out of steps may have up to 50 meV left. The size correction (after Kumagai and Oba) uses a static permittivity of 2.9 to 6.7 by axis. Of three sites it is on the one that is lowest at a charge of +1, by 0.07 and 0.40 eV in PBEsol. Its other charges were started only there, and on another site its levels may differ. Of the four sites that S has, only three were calculated.", "Cl₂ is taken as no richer than at 1000 K and 1 bar, and all else is at 0 K.", "The remaining notes are on the crystal's structure and ground state.", "The gap in r²SCAN+rVV10 is typically 20 to 30% too narrow, by our tests."], "caution": "Some of these results are doubtful; see the notes after them.", "structure": {"cell": {"a": 6.806, "b": 10.544, "c": 7.683, "beta": 117.68}, "sites": [["B", "4e", 0.02, 0.1344, 0.2516], ["B", "4e", 0.1728, 0.6334, 0.7655], ["S", "4e", 0.0832, 0.1977, 0.759], ["S", "4e", 0.2451, 0.5857, 0.2753], ["S", "4e", 0.245, 0.0329, 0.2728], ["S", "4e", 0.3886, 0.7393, 0.7845]], "relaxed_in": "r²SCAN+rVV10", "starting_structure": "a calculated one from the Materials Cloud three-dimensional crystals database, as copied in the data set Massive Atomic Diversity"}, "values": {"host_band_gap_eV": 3.27, "stable_charges": [1, 0, -1], "transition_levels": [{"charges": "+1/0", "above_valence_band_eV": 0.88, "below_conduction_band_eV": 2.38}, {"charges": "0/-1", "above_valence_band_eV": 1.66, "below_conduction_band_eV": 1.61}], "formation_energy_with_fermi_level_at_valence_band_top_eV": {"+1": 1.03, "0": 1.91, "-1": 3.57}, "formation_energy_with_fermi_level_in_mid_gap_eV": 1.91, "growth_for_these_energies": {"favours_the_defect": "most", "chemical_potentials_from_elements_at_0_K_eV": {"Cl": -1.31, "S": -0.3}, "in_equilibrium_with": ["solid B₂S₃ from Alexandria", "solid BCl₃ from the Materials Project"]}, "unpaired_electrons": {"+1": 0, "0": 1, "-1": 0}, "capture_of_a_carrier": {"charge_before": -1, "captures": "hole", "zero_phonon_line_eV": 1.66, "relaxation_energy_eV": 0.14, "mean_phonon_energy_meV": 77, "huang_rhys_factor": null, "classical_barrier_to_nonradiative_capture_eV": 3.99, "emission_peak_if_radiative_eV": 1.51, "emission_width_at_300_K_eV": 0.26}}, "ground_state": {"method": "r²SCAN+rVV10", "program": "our DFT code", "energy_above_hull_meV_per_atom": 0, "magnetic_order": "none"}, "notes_on_the_results": {"notes": ["Aligned by the mean electrostatic potential, HSE06's valence-band top lies 0.38 eV below r²SCAN+rVV10's, and its conduction-band bottom 0.23 eV above r²SCAN+rVV10's, whose gap is 2.65 eV with the supercell's settings. Unless it is said below, a deep level stays put while those edges move, so its depth changes by that edge's shift.", "At a charge of +1, it has 2 B at 1.86 Å, where S had 2 B at 1.81 Å. At a charge of 0, with one unpaired electron and 70% of the atoms' spin on one S, it has 1 B at 1.75 Å, where S had 2 B at 1.81 Å (of which 1 B is now 3.28 Å away), and one B atom has moved 1.5 Å away from the defect's site. At a charge of −1, it has 1 B at 1.74 Å, where S had 2 B at 1.81 Å (of which 1 B is now 3.26 Å away), and lies 0.3 Å off the site, and one B atom has moved 1.6 Å away from the defect's site.", "At a charge of −1 the defect can capture a hole from the valence-band top, which frees 1.66 eV. The atoms then move, by 1.5 amu^½ Å in mass-weighted distance, and give 0.14 eV to phonons, so the emission peaks at 1.51 eV. Of that relaxation, 0.03 eV is the correction for the cell's size, mostly for the ions' polarisation beyond it. The motion and its forces are only those within the cell. By the forces that set off that motion, the phonons' mean energy is 77 meV, and so the Huang–Rhys factor is 1.9. That makes the band 0.25 eV wide at half its height in the cold, and 0.26 eV at 300 K. The two states' parabolas cross 4.0 eV up, which is the classical barrier to capture without light. Any error in HSE06's gap passes into these energies. Stiff modes rule the phonons' mean energy, and far softer ones the atoms' motion, so that Huang–Rhys factor can't be trusted. In our tests in GaN, this method's emission peaks were 0.15 to 0.9 eV too low.", "Only the nearest neighbours are listed, so longer bonds may be left out. HSE06 often makes so wide a gap too narrow, by a few tenths of an eV or, in the widest, by over 2 eV, so levels may lie further from one edge or both than is given, and one just inside the true gap may be missed. The edges' error also passes into the formation energies of charged states, and of those with a shallow or localised carrier."], "on_the_method": {"known_error": "Twenty donors' levels were 0.15 eV from measured ones on average, but the seven deeper than 0.1 eV were 0.4 off and the worst 1.4; formation energies were 0.5 eV off for Schottky and Frenkel pairs, nearly all in halides, and a like calculation of neutral oxygen vacancies was 0.8 eV off."}}, "run_times": {"this_property": ["Our DFT code, r²SCAN single point (24 atoms, 24 k-points): 14 s on 4 vCPUs (AMD EPYC).", "Our DFT code, r²SCAN single point (24 atoms, 90 k-points): 12 s on 16 vCPUs (AMD EPYC).", "Our DFT code, r²SCAN single point with band energies, 3 runs (24 atoms, 24 k-points): from 9 s (bands at 43 k-points) to 16 s (bands at 73 k-points) on 16 vCPUs (AMD EPYC), summing to 35 s.", "Our DFT code, HSE06 single point with band energies (24 atoms, 24 k-points, bands at 3 k-points): 82 s on 32 vCPUs (AMD EPYC).", "Our DFT code, r²SCAN single point with band energies (24 atoms, 48 k-points, bands at 4 k-points): 9 s on 16 vCPUs (AMD EPYC).", "Our DFT code, r²SCAN DFPT Γ-point phonons, permittivity and Born charges with their ground state (24 atoms, 32 k-points, further k-points of its own for the field's response): 64 s on 16 vCPUs (AMD EPYC).", "pydefect, finite-size charge corrections, 14 runs: 2 to 5 s each on 4 vCPUs (AMD EPYC), summing to 37 s.", "Its runs, timed or not, include those on the perfect crystal, and any on an element, but not those behind its hull of competing phases."]}}